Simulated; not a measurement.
{"formula": "BaNb2V2O11", "space_group": "R-3m", "property": "relaxed structure and formation energy", "method": {"name": "r²SCAN", "program": "dft", "known_error": "On oxides and halides in our tests, it missed measured formation enthalpies by 0.07 eV per atom and volumes by 1% on average. Its competing phases and elements may have used one too. Put on one zero, their energies agreed within 0.13 meV per atom in nine of ten, but about one magnetic run in fifty ended in another state."}, "notes": ["A learned potential took the relaxation's first steps, and DFT finished it. No distortion of lower symmetry was looked for, except any that an order of spins or orbitals brings, so the crystal may be unstable against one.", "The hull is built from a list of measured and predicted phases of these elements, in the same method. Most of those were relaxed by a learned potential and then loosely by DFT, which in a few left the potential's cell as it was.", "In our tests the cohesive energies of 22 transition metals missed by 0.4 eV per atom on average, and a compound carries its elements' errors in proportion.", "A label such as O1 counts that element's sites, in the structure's order.", "The formation energy is relative to bcc Ba, bcc Nb, bcc V and O₂ molecules.", "Our list of phases has no other structure of this formula, so none was compared.", "In our tests on thirteen oxides of pentavalent V, the gap in r²SCAN was from 13% narrower than the measured one to 30% wider, and more often wider."], "values": {"formation_energy_eV_per_atom": -2.887, "energy_above_hull_meV_per_atom": 0, "cohesive_energy_eV_per_atom": 6.35, "band_gap_eV": 2.62, "gap_is_direct": true, "least_direct_gap_eV": 2.62, "density_g_per_cm3": 3.96, "volume_Å3_per_atom": 15.74, "magnetic_order": "none", "dimensions_of_bonding": 3, "is_polar": false, "nearest_neighbours_Å": {"V–O": 1.64, "Nb–O": 1.9, "Ba–O": 2.82}, "neighbours": {"Ba": "12 O (6 at 2.82 and 6 at 3.21 Å)", "Nb": "6 O (3 at 1.90 and 3 at 2.05 Å) [NbO₆ octahedron, angles 82 to 94°]", "V": "4 O (1 at 1.64 and 3 at 1.73 Å) [VO₄ tetrahedron]", "O1": "1 V at 1.64 Å and 3 Ba at 3.21 Å", "O2": "2 Nb at 1.90 Å (180° apart)", "O3": "1 V at 1.73 Å, 1 Nb at 2.05 Å (V–O–Nb 157°) and 1 Ba at 2.82 Å"}, "shortest_distances_of_other_pairs_Å": {"Ba–Nb": 3.69, "Ba–V": 3.7, "Nb–V": 3.71, "Nb–Nb": 3.8}, "lowest_mixture_of_other_formulas": [{"formula": "NbVO5", "space_group": "Pnma", "share_of_atoms": 0.583, "formation_energy_eV_per_atom": -2.718, "structure_is_from": "the Materials Project"}, {"formula": "Ba2V2O7", "space_group": "P-1", "share_of_atoms": 0.229, "formation_energy_eV_per_atom": -3.049, "structure_is_from": "the Materials Project"}, {"formula": "BaNb2O6", "space_group": "P2_1/c", "share_of_atoms": 0.188, "formation_energy_eV_per_atom": -3.121, "structure_is_from": "the Materials Project"}], "energy_above_that_mixture_meV_per_atom": -17}, "structure": {"cell": {"a": 5.556, "c": 28.258}, "sites": [["Ba", "3a", 0, 0, 0], ["Nb", "6c", 0, 0, 0.1306], ["V", "6c", 0, 0, 0.3982], ["O", "6c", 0, 0, 0.3402], ["O", "9d", 0.5, 0, 0.5], ["O", "18h", 0.1616, 0.8384, 0.0831]], "relaxed_in": "r²SCAN", "before_relaxation": {"source": "a calculated one from the Materials Project", "space_group": "R-3m", "cell": {"a": 5.657, "c": 28.913}, "sites": [["Ba", "3a", 0, 0, 0], ["Nb", "6c", 0, 0, 0.1311], ["V", "6c", 0, 0, 0.4], ["O", "6c", 0, 0, 0.3419], ["O", "9d", 0.5, 0, 0.5], ["O", "18h", 0.161, 0.839, 0.0843]]}}, "notes_on_the_results": {"notes": ["Through its 12 O, Ba shares faces with 2 Nb, and edges with 6 Ba and 6 V. Through its 6 O, Nb shares a face with 1 Ba, and corners with 3 Nb (Nb–O–Nb 180°) and 3 V. Through its 4 O, V shares edges with 3 Ba, and corners with 3 Nb.", "The relaxed crystal is itself among the listed phases, one from the Materials Project, and the Materials Project or the COD lists a sample in its space group.", "No moments survive from a start with parallel spins.", "The band gap is direct, at Γ. The valence bands are as high at the zone-boundary point k = (0, 0, 1.5), to within 0.01 eV. Here k is in the reciprocal axes of the conventional cell."]}, "run_times": {"relaxation_and_ground_state": ["r²SCAN single point, 2 runs (16 atoms): 14 s (32 k-points, spin-polarised) and 21 s (196 k-points) on 4 vCPUs (Intel Xeon).", "r²SCAN relaxation (16 atoms, 32 k-points, 7 steps): 8 s on 4 vCPUs (Intel Xeon 6975P-C).", "r²SCAN single point with band energies, 2 runs (16 atoms, 32 k-points): 5 s (bands at 6 k-points) and 12 s (bands at 35 k-points) on 4 vCPUs (AMD EPYC 9R45).", "Together these used 4.0 vCPU-minutes."]}}